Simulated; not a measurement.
{"reaction": "Cu(acac)(vtms) → Cu(acac) + SiMe3(vinyl)", "what": "Loss of vtms from (acetylacetonato)(vinyltrimethylsilane)copper as a neutral molecule, in the gas", "ligands": {"acac": "acetylacetonato", "vtms": "vinyltrimethylsilane"}, "about": "Each species is calculated as one uncharged molecule in vacuum, in its lowest form found, whatever its form in a real solid, liquid or vapour. Molecules are chosen to fill series, and some have never been made.", "series": ["Loss of L from Cu(acac)L as a neutral molecule, in the gas", "Loss of vtms from Cu(vtms)Z as a neutral molecule, in the gas"], "method": {"program": "The DFT code, in Gaussian basis sets, with all electrons and scalar relativity (X2C).", "structures": "Shapes, conformers and spins were searched with the learned potential OrbMol-v2. The lowest few of each spin were then relaxed in PBE0-D3(BJ), which also gave the harmonic vibrations. That used x2c-TZVPPall on C and H, and the energies' basis on other atoms.", "energies": "Single points on those structures, each with a search for lower electronic states, in x2c-TZVPPall (quadruple zeta from K on) with added diffuse functions, and with no counterpoise correction. Open shells are unrestricted, and so is a singlet where that lowers it. Each species has the spin that is lowest in ωB97M-V, which is the main method. ωB97M(2) is a double hybrid. Its second-order term can fail badly for a partly filled d shell, above all in the first row.", "CCSD(T)": "On restricted Hartree–Fock orbitals, in x2c-TZVPPall, plus MP2's change on going to x2c-QZVPPall with added diffuse functions. Hf to Hg instead have cc-pwCVTZ-PP and cc-pwCVQZ-PP, with core potentials. The valence is correlated, with any shells just under it, and the rest is frozen. It isn't extrapolated to a complete basis.", "thermal_terms": "An ideal gas at 1 bar, of rigid rotors with PBE0-D3(BJ)'s unscaled harmonic vibrations. The entropy of modes under about 100 cm⁻¹ is damped by Grimme's formula. Only one conformer counts, so entropies and free energies of floppy molecules are rough. All the methods share these terms, and the spin–orbit shift.", "charges_and_bond_orders": "Intrinsic charges and spin populations come from the DFT code's own form of intrinsic atomic orbitals, and bond orders are Wiberg–Mayer indices in similar orbitals.", "spin_orbit_coupling": "Only degenerate radicals' first-order lowering is counted, from their PBE0 orbitals, or for a free atom from the DFT code's built-in PBE atom."}, "check_against_measurements": "On 25 measured binding enthalpies of neutral ligands (mostly CO on transition metals, and amines and ethers on group 13), ωB97M-V is off by a mean of 13 kJ/mol (12%), and misses the marks that were set beforehand. Its changes between like molecules are 52% off, and 23 of the 27 clear ones have the right sign. The other methods' mean errors are PBE0-D3(BJ) 14% (a miss), r²SCAN-D4 17% (a miss), ωB97M(2) 27% (a miss), CCSD(T) 9.9% on 18. CCSD(T)'s leaves out 2 cases with a free Cu atom or opposed spins, withheld by a rule made after this check showed that such values can be far off.", "check_of_the_search": "Of 139 random reactions that were searched again, with 2.5 times the effort and other random starts, 0 of 263 species and 2 of 32 saddles came out over 4 kJ/mol lower. The largest fall in a barrier was 41 kJ/mol (13%). The reaction enthalpies moved by a mean of 0.1 kJ/mol (0.04%). That leaves out 1 whose repeat hadn't ended.", "products_less_reactants": {"enthalpy_at_298_K_kJ_per_mol": {"ωB97M-V": 159.9, "PBE0-D3(BJ)": 175.5, "r²SCAN-D4": 209.2, "ωB97M(2)": 187.6, "CCSD(T)": 182.7}, "agreement": "The 5 values agree on its sign. They span 49 kJ/mol, or 31% of ωB97M-V's.", "its_parts_kJ_per_mol": {"ωB97M-V electronic energy": 165.9, "spin–orbit shift": 0.0, "PBE0-D3(BJ) zero-point energy": -6.2, "heating to 298 K": 0.2}, "PBE0-D3(BJ)_entropy_at_298_K_J_per_mol_K": 184, "ωB97M-V_Gibbs_energy_at_1_bar_kJ_per_mol": {"298 K": 105, "500 K": 65, "700 K": 26}, "D3(BJ)_dispersion's_part_of_PBE0's_value_kJ_per_mol": 18.0}, "the_broken_bond_in_PBE0-D3(BJ)": {"ligand": "vtms", "binds": "by 2 of its 2 possible donor atoms", "distances_Å": {"Cu–C": [1.965, 1.974]}, "sum_of_those_bonds'_orders": 0.8, "ligand's_intrinsic_charge_e": -0.23, "ligand's_Bader_charge_e": -0.08, "electronic_energy_to_part_the_unrelaxed_fragments_kJ_per_mol": 221, "their_relaxation_afterwards_kJ_per_mol": {"the rest": -17, "the ligand": -22}}, "ceilings_on_the_rate": {"method": "A rough ceiling, as no path was searched: the equilibrium constant, times the rate at which the two products would rejoin if every collision of hard spheres 5 Å across did so, and at most kT/h. A barrier to rejoining, a change of spin or the need to line up makes the real rate lower, perhaps by powers of ten. It's the forward rate alone, in the high-pressure limit, so a small molecule at a reactor's pressure can be far slower, and a surface far faster. The rates aren't checked against measurements, and an error of 10 kJ/mol changes one 8-fold at 300 °C. The methods share their entropies, whose error can be tenfold too, and isn't in the spread.", "200 °C": {"log10_of_the_rate_per_s": {"ωB97M-V": 1.9, "PBE0-D3(BJ)": 0.2, "r²SCAN-D4": -3.6, "ωB97M(2)": -1.2, "CCSD(T)": -0.6}, "spread_across_methods_in_powers_of_ten": 5.4, "in_ωB97M-V": {"set_by": "the products' parting", "ΔH_kJ_per_mol": 158, "log10_of_the_prefactor_of_exp(−ΔH/RT)_per_s": 19.3}}, "300 °C": {"log10_of_the_rate_per_s": {"ωB97M-V": 5.0, "PBE0-D3(BJ)": 3.6, "r²SCAN-D4": 0.5, "ωB97M(2)": 2.5, "CCSD(T)": 2.9}, "spread_across_methods_in_powers_of_ten": 4.5, "in_ωB97M-V": {"set_by": "the products' parting", "ΔH_kJ_per_mol": 156, "log10_of_the_prefactor_of_exp(−ΔH/RT)_per_s": 19.2}}, "400 °C": {"log10_of_the_rate_per_s": {"ωB97M-V": 7.2, "PBE0-D3(BJ)": 6.0, "r²SCAN-D4": 3.3, "ωB97M(2)": 5.0, "CCSD(T)": 5.4}, "spread_across_methods_in_powers_of_ten": 3.8, "in_ωB97M-V": {"set_by": "the products' parting", "ΔH_kJ_per_mol": 155, "log10_of_the_prefactor_of_exp(−ΔH/RT)_per_s": 19.2}}}, "species": [{"species": "Cu(acac)(vtms)", "name": "(acetylacetonato)(vinyltrimethylsilane)copper", "formula": "C10H19CuO2Si", "spin": "singlet", "starts_relaxed": {"by the learned potential": 48, "by DFT, until clearly higher": 1}, "in_PBE0-D3(BJ)": {"bonds_to_the_centre": [{"ligand": "acac", "count": 1, "binds": "by 2 of its 2 possible donor atoms", "distances_Å": {"Cu–O": [1.919, 1.921]}, "sum_of_those_bonds'_orders": 0.45, "ligand's_intrinsic_charge_e": -0.71}, {"ligand": "vtms", "count": 1, "binds": "by 2 of its 2 possible donor atoms", "distances_Å": {"Cu–C": [1.965, 1.974]}, "sum_of_those_bonds'_orders": 0.8, "ligand's_intrinsic_charge_e": -0.23}], "angles_degrees": {"O–Cu–O": [97], "O–Cu–vtms": [131, 132]}, "centre's_charge_e": {"intrinsic": 0.94, "Bader": 0.78}, "dipole_moment_D": 0.5, "highest_filled_level_eV": -6.42, "orbital_gap_eV": 5.46, "zero_point_energy_kJ_per_mol": 703.8, "entropy_at_298_K_J_per_mol_K": 599, "strongest_harmonic_infrared_bands_[cm⁻¹,km/mol]": [[872, 189], [1449, 176], [1511, 175], [1572, 412], [1653, 629]], "atoms_Å": "Cu 0.000 0.000 0.000; C -3.634 1.871 0.891; C -2.195 1.684 0.504; O -1.794 0.486 0.478; C -1.424 2.816 0.207; C -0.076 2.808 -0.163; C 0.605 4.116 -0.448; O 0.655 1.782 -0.288; H -4.265 1.310 0.200; H -3.936 2.916 0.891; H -3.793 1.448 1.885; H -1.913 3.777 0.273; H -0.057 4.970 -0.322; H 0.988 4.102 -1.471; H 1.466 4.222 0.214; C 0.196 -1.955 -0.001; C 1.399 -1.349 -0.347; Si 2.025 -1.105 -2.101; C 3.198 0.347 -2.107; C 2.917 -2.664 -2.643; C 0.572 -0.787 -3.240; H -0.486 -2.328 -0.761; H 0.019 -2.339 0.999; H 2.134 -1.237 0.451; H 2.691 1.238 -1.731; H 3.568 0.551 -3.114; H 4.063 0.154 -1.467; H 2.241 -3.523 -2.642; H 3.749 -2.893 -1.974; H 3.319 -2.552 -3.653; H 0.073 0.152 -2.988; H 0.911 -0.717 -4.277; H -0.168 -1.589 -3.190"}}, {"species": "Cu(acac)", "name": "(acetylacetonato)copper", "formula": "C5H7CuO2", "spin": "singlet", "spins_tried": ["singlet", "triplet"], "starts_relaxed": {"by the learned potential": 30, "by DFT, until clearly higher": 2}, "in_PBE0-D3(BJ)": {"bonds_to_the_centre": [{"ligand": "acac", "count": 1, "binds": "by 2 of its 2 possible donor atoms", "distances_Å": {"Cu–O": [1.877, 1.877]}, "sum_of_those_bonds'_orders": 0.59, "ligand's_intrinsic_charge_e": -0.72}], "angles_degrees": {"O–Cu–O": [115]}, "centre's_charge_e": {"intrinsic": 0.71, "Bader": 0.69}, "dipole_moment_D": 0.89, "highest_filled_level_eV": -5.9, "orbital_gap_eV": 4.65, "zero_point_energy_kJ_per_mol": 295.5, "entropy_at_298_K_J_per_mol_K": 389, "strongest_harmonic_infrared_bands_[cm⁻¹,km/mol]": [[1438, 440], [1470, 78], [1496, 187], [1552, 335], [1607, 384]], "atoms_Å": "Cu 0.000 0.000 0.000; C -3.545 -0.303 1.868; C -2.378 0.107 1.014; O -1.358 -0.647 1.123; C -2.526 1.251 0.203; C -1.638 1.881 -0.692; C -2.121 3.107 -1.413; O -0.445 1.539 -0.979; H -4.401 0.359 1.760; H -3.230 -0.323 2.913; H -3.837 -1.321 1.603; H -3.492 1.729 0.281; H -1.451 3.939 -1.186; H -3.139 3.381 -1.148; H -2.060 2.933 -2.489"}}, {"species": "SiMe3(vinyl)", "name": "vinyltrimethylsilane", "formula": "C5H12Si", "smiles": "C=C[Si](C)(C)C", "spin": "singlet"}], "run_times": ["search over shapes, conformers and spins, with the learned potential OrbMol-v2, 3 runs (15 to 33 atoms): 46 to 371 s each on 4 vCPUs (AMD EPYC).", "PBE0-D3(BJ) relaxations and vibrations, in the DFT code (33 atoms): 375 s on 16 vCPUs (AMD EPYC).", "single points in four functionals, with PBE0's charges and bond orders, in the DFT code (33 atoms): 268 s on 16 vCPUs (AMD EPYC).", "PBE0-D3(BJ) relaxations and vibrations, in the DFT code, 2 runs (15 to 18 atoms): 46 to 197 s each on 8 vCPUs (AMD EPYC).", "single points in four functionals, with PBE0's charges and bond orders, in the DFT code, 2 runs (15 to 18 atoms): 44 to 237 s each on 8 vCPUs (AMD EPYC).", "CCSD(T) in a triple-zeta basis, and MP2 in a quadruple-zeta one, in the DFT code (33 atoms): 82 s on one H200.", "CCSD(T) in a triple-zeta basis, and MP2 in a quadruple-zeta one, in the DFT code, 2 runs (15 to 18 atoms): 98 to 225 s each on 16 vCPUs (AMD EPYC).", "PBE0-D3(BJ) single points of the two unrelaxed fragments, in the DFT code (15 atoms): 29 s on 8 vCPUs (AMD EPYC)."]}